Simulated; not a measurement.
{"formula": "AgPtF6", "space_group": "P-1", "property": "lattice thermal conductivity", "of": {"temperature_K": 600}, "method": {"name": "the phonons' Boltzmann equation with three-phonon, four-phonon and isotope scattering but none by spins, and wave-like tunnelling between branches, on forces from r²SCAN", "program": "The DFT code, phono3py 4.13 and FourPhonon 1.3, with our own scripts for the force constants", "known_error": "In our tests near 300 K, some in PBEsol, crystals that were too anharmonic for this method or had imaginary modes came out at 0.3 to 4 times the measured value."}, "notes": ["The crystal is taken as perfectly ordered, and any mixing of its elements on one kind of site, as in a solid solution, would usually lower the conductivity, and greatly if their masses differ widely.", "The forces are those of the antiferromagnetic state that was calculated, at 0 K. Heat that the spins carry is left out, and so is their scattering of phonons. That scattering would lower the lattice's part, above all where the spins are disordered. In our test at 300 K, MnF₂, MnO and MnTe, and NiO and Fe₂O₃ with a U, came out at 0.7 to 1.4 times their measured conductivities, but Cr₂O₃ at 3.4 times.", "An element's sites are numbered in the order in which the structure lists them.", "Wavevectors q are in the reciprocal axes of the conventional cell.", "The values leave out spin–orbit coupling.", "The remaining notes are on the crystal's structure and ground state.", "r²SCAN can choose the wrong magnetic order, or give one to a crystal that really has none."], "caution": "Some of these results are doubtful; see the notes after them.", "structure": {"cell": {"a": 4.96, "b": 5.045, "c": 5.473, "alpha": 90.74, "beta": 112.39, "gamma": 117.83}, "sites": [["Ag", "1a", 0, 0, 0], ["Pt", "1g", 0, 0.5, 0.5], ["F", "2i", 0.1617, 0.2667, 0.7294], ["F", "2i", 0.1811, 0.4384, 0.2622], ["F", "2i", 0.4224, 0.8709, 0.7257]], "relaxed_in": "r²SCAN", "starting_structure": "a guess, made by putting other elements into another crystal's structure, and relaxing or resizing it with learned potentials"}, "values": {"conductivity_W_per_m_K": null}, "ground_state": {"method": "r²SCAN", "program": "dft", "energy_above_hull_meV_per_atom": 0, "magnetic_order": "antiferromagnetic", "kind_of_order_is_decided_in_this_method": false}, "notes_on_the_results": {"notes": ["The conductivity isn't settled, since at 600 K the calculated widths of its phonons are on average 13.1% of their frequencies, and we trust this perturbation theory only up to 8%. Without four-phonon scattering, whose calculated rates are unsure once they are so high, the mean width would be 8.1%. The fitted force constants give no imaginary phonon.", "The solution itself came to 1.08 W/(m K), as a mean over directions. That and the figures below may be far off, and count as no values. In our tests, crystals that were too anharmonic mostly came out at 0.4 to 0.9 times their measured conductivities, but CuI at 4 times. The force constants were fitted to the forces in 86 randomly displaced supercells, without the long-range forces of Born charges, for which the crystal's gap in r²SCAN is too narrow.", "By direction, the solution came to 0.80 W/(m K) along a, 1.28 along b and 1.26 along c, and its principal values are 0.70, 1.22 and 1.34. The lowest lies 12° from the normal to b and c.", "The heat capacity is 2.89 MJ/(m³ K). In displacements as large as classical thermal motion's, the cubic forces are 26% of the harmonic ones. The strongest bonds set that figure, which says little of a loosely held atom. Over all the modes, most of which carry little heat, the phonons' widths are on average 13.1% of their frequencies, and would be 8.1% without four-phonon scattering. Four-phonon collisions make 28% of the scattering of those that carry the heat.", "Half of the heat is carried by phonons below 43 cm⁻¹, and nine tenths below 218, in a spectrum that reaches 593 and whose widest gap runs from 363 to 529. Half is carried by free paths of over 3.0 nm, in modes that hold 2.2% of the heat capacity. Half is carried by phonons that are faster than 1.9 km/s, and half by those that live longer than 1.5 ps. These medians follow whichever modes still carry the heat, so more scattering can raise them.", "By frequency, in steps of 50 cm⁻¹ from zero, the shares of the heat are 59, 22, 6, 2, 2 and 4%, with 5% above 300. By branch, counted from the lowest at each wavevector, the first 6 carry 24, 29, 22, 3, 3 and 2%, and the other 18 together 17%.", "These are the 8 modes with the largest shares of the heat on this mesh of 1,331 wavevectors, each with its number of equivalent wavevectors, its frequency, speed and lifetime, and their joint share: branch 3 at q = (0, 0, 1/11), ×2, 19 cm⁻¹, 3.1 km/s, 12 ps, 1.6%; branch 3 at q = (0, 1/11, 0), ×2, 20 cm⁻¹, 3.0 km/s, 8.7 ps, 1.3%; branch 2 at q = (1/11, −1/11, 0), ×2, 15 cm⁻¹, 2.3 km/s, 13 ps, 1.2%; branch 2 at q = (0, 1/11, −1/11), ×2, 13 cm⁻¹, 1.8 km/s, 23 ps, 1.1%; branch 3 at q = (1/11, −1/11, 0), ×2, 21 cm⁻¹, 2.8 km/s, 8.5 ps, 1.1%; branch 2 at q = (1/11, 0, 0), ×2, 8 cm⁻¹, 1.6 km/s, 25 ps, 1.0%; branch 3 at q = (1/11, 0, −1/11), ×2, 19 cm⁻¹, 2.5 km/s, 9.1 ps, 1.0%; branch 1 at q = (0, 1/11, 0), ×2, 10 cm⁻¹, 2.1 km/s, 13 ps, 0.9%. The modes nearest Γ also stand for the longer waves that the mesh misses, so their shares, and those of the lowest frequencies, depend on the mesh. The four-phonon rates are sampled at random, so the lifetime and share of a mode that is scattered mostly that way can be far off.", "It would be 31% higher without four-phonon scattering, the same with one isotope of each element, and 2% lower by relaxation times, which treat every collision as resisting the flow. Tunnelling between modes gives 37% of it, or 0.41 W/(m K), which is left out of the shares of the heat above. Our own correction for the longest sound waves, which phono3py's mesh samples poorly, gives 5% of the conductivity. In grains of 100 nm, whose walls scatter every phonon, it is 1.04 W/(m K), or 96% as much. That includes 0.41 W/(m K) of tunnelling, which was calculated again with the walls' scattering added to the modes' widths. Of the heat in those grains, tunnelling aside, half is carried below 45 cm⁻¹ and nine tenths below 240, and the lowest three branches carry 72%. With tunnelling, the conductivity within such a grain is 0.76 W/(m K) along a, 1.21 along b and 1.22 along c. Tunnelling isn't calculated again for the mean values without four-phonon scattering and with one isotope of each element, but is held at 0.41 W/(m K).", "By the fitted force constants, the lowest optical mode at Γ is 93 cm⁻¹, with 100% of its kinetic energy on F (57% on F1 and 31% on F3); and the lowest mode of the waves that double the cell, at q = (0, 0, 1/2), is 35 cm⁻¹, moving the atoms mostly along b, with 63% of its kinetic energy on Pt and 37% on F (14% on F1 and 12% on F3). Under 40 cm⁻¹ the fit can be off by tens of cm⁻¹, and can hide a weak instability. A mode can be low because its atoms are heavy, so these shares needn't show which atom is held most loosely.", "At 600 K its phonons are strongly damped. Heat then also shifts their frequencies, which is left out, and can change the value by a third or more.", "A separate calculation of its harmonic spectrum, by frozen waves, found no imaginary mode at its own wavevectors.", "The remaining notes are on the crystal's structure and ground state.", "The crystal's relaxation began in space group R-3 with 8 atoms in the primitive cell, and didn't keep that symmetry.", "The magnetic order is undecided, since the states that were compared may fill their orbitals differently.", "Against the structure on which the magnetic orders were first compared, the lowest one's relaxation strains the crystal by up to 6.3% and shifts atoms by up to 0.13 Å.", "Without a U, the gap in r²SCAN of a compound with moments on an open d shell can be several times too narrow."]}, "run_times": {"this_property": ["Drawing of randomly displaced supercells: 2 s on 4 vCPUs (Intel Xeon).", "r²SCAN single point, 90 runs (spin-polarised): from 30 s (48 atoms, 3×3×3 k-mesh) to 2.9 min (80 atoms, 48 k-points) on 16 vCPUs, summing to 1.8 h.", "phono3py and FourPhonon, phonon Boltzmann transport with three-phonon scattering and randomly sampled four-phonon processes, after a fit of force constants to given forces (8 atoms, 1,331 three-phonon q-points): 8.0 min on 16 vCPUs (AMD EPYC).", "Together these used 31 vCPU-hours."]}}